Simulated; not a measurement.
{"series": "on amorphous InGaZnO₄ with 6.9 OH per nm²: first AlL₃ binds at O–H and loses L as HL; and in this step H₂O replaces the grafted group's L with OH, releasing HL", "what_changes": "the ligand L", "about": "These values are gathered from the members' own records, and the series may have further members that aren't given here. A pair of members is compared in the methods that have both. The methods disagree on it if two put it in opposite orders, each by more than any stated margin, and it's otherwise too close to tell if one is within that margin. Signs are counted likewise. A percentage is null where the mean size is within the margin. Agreement between methods doesn't show that they're right.", "quantities": [{"quantity": "the barrier from the lowest earlier minimum on the surface to the saddle, in eV", "methods_and_checks": ["Plane-wave PAW DFT on slabs in the DFT code, with no zero-point terms. A learned potential proposed the structures, r²SCAN+rVV10 converged them, and any other method is a single point on those. This sort of step missed our check against measurements. Against 4 measured apparent activation energies, of silanes with silica's OH and of water with Al–CH₃, with zero-point terms added, r²SCAN+rVV10 was off by 0.27 eV on average (31% of their mean size), and too low in 2. On the same structures the error was 0.26 eV (30%) in HSE06-D3(BJ), 0.28 eV (33%) in rev-vdW-DF2, 0.48 eV (56%) in RPBE. Of 5 differences over 0.3 eV between those cases, r²SCAN+rVV10 had the right sign in 3, and was off by 0.45 eV (55%) on average. One reference was measured in supercritical CO₂, and one is our slope through two measured rates. No barrier of a metal precursor, or on a nitride, was checked. As a rough test of energies, one molecule's ligand exchanges in r²SCAN+rVV10 released this share of a whole cycle's measured heat, which includes the film's condensation: 72% for Al₂O₃. RPBE has no dispersion term, so can put a state that dispersion binds, as it does a large adsorbed molecule, far too high. The methods' agreement is therefore also counted without it."], "members": [{"member": "Cl", "note": "Its own record lists a doubt. It counts from the gas bound at another site. It lies at whichever site of one amorphous patch its own search chose, so a difference from another member can be that of their sites.", "r²SCAN+rVV10": 0.89, "HSE06-D3(BJ)": 0.89, "rev-vdW-DF2": 0.85, "RPBE": 0.89, "ωB97M-V": 0.96}, {"member": "Et", "note": "It lies at whichever site of one amorphous patch its own search chose, so a difference from another member can be that of their sites.", "r²SCAN+rVV10": 0.69, "HSE06-D3(BJ)": 0.83, "rev-vdW-DF2": 0.71, "RPBE": 0.85}, {"member": "Me", "note": "Its own record lists a doubt. It counts from the gas bound at another site. It lies at whichever site of one amorphous patch its own search chose, so a difference from another member can be that of their sites.", "r²SCAN+rVV10": 0.81, "HSE06-D3(BJ)": 0.91, "rev-vdW-DF2": 0.84, "RPBE": 1.12, "ωB97M-V": 0.97}], "agreement": {"margin": 0.03, "all methods but RPBE": {"on_each_member's_sign": {"agree": 3, "disagree": 0}, "on_each_pair's_order": {"agree": 2, "disagree": 0, "too_close_to_tell": 1}}, "all methods": {"on_each_member's_sign": {"agree": 3, "disagree": 0}, "on_each_pair's_order": {"agree": 2, "disagree": 1}}, "HSE06-D3(BJ) against r²SCAN+rVV10": {"on_each_member's_sign": {"agree": 3, "disagree": 0}, "on_each_pair's_order": {"agree": 2, "disagree": 0, "too_close_to_tell": 1}, "mean_difference": 0.08, "mean_absolute_difference_as_percent_of_the_mean_size": 10.0, "mean_absolute_difference_in_changes_between_members_as_percent_of_their_mean_size": 70.0}, "rev-vdW-DF2 against r²SCAN+rVV10": {"on_each_member's_sign": {"agree": 3, "disagree": 0}, "on_each_pair's_order": {"agree": 2, "disagree": 0, "too_close_to_tell": 1}, "mean_difference": 0.00333, "mean_absolute_difference_as_percent_of_the_mean_size": 3.8, "mean_absolute_difference_in_changes_between_members_as_percent_of_their_mean_size": 35.0}, "ωB97M-V against r²SCAN+rVV10": {"on_each_member's_sign": {"agree": 2, "disagree": 0}, "on_each_pair's_order": {"agree": 0, "disagree": 0, "too_close_to_tell": 1}, "mean_difference": 0.115, "mean_absolute_difference_as_percent_of_the_mean_size": 13.5, "mean_absolute_difference_in_changes_between_members_as_percent_of_their_mean_size": 112.5}, "RPBE against r²SCAN+rVV10": {"on_each_member's_sign": {"agree": 3, "disagree": 0}, "on_each_pair's_order": {"agree": 2, "disagree": 1}, "mean_difference": 0.157, "mean_absolute_difference_as_percent_of_the_mean_size": 19.7, "mean_absolute_difference_in_changes_between_members_as_percent_of_their_mean_size": 155.0}}}, {"quantity": "the largest rise on the whole way from the reactants to the products, any desorption included, in eV", "methods_and_checks": ["Plane-wave PAW DFT on slabs in the DFT code, with no zero-point terms. A learned potential proposed the structures, r²SCAN+rVV10 converged them, and any other method is a single point on those. This sort of step missed our check against measurements. Against 4 measured apparent activation energies, of silanes with silica's OH and of water with Al–CH₃, with zero-point terms added, r²SCAN+rVV10 was off by 0.27 eV on average (31% of their mean size), and too low in 2. On the same structures the error was 0.26 eV (30%) in HSE06-D3(BJ), 0.28 eV (33%) in rev-vdW-DF2, 0.48 eV (56%) in RPBE. Of 5 differences over 0.3 eV between those cases, r²SCAN+rVV10 had the right sign in 3, and was off by 0.45 eV (55%) on average. One reference was measured in supercritical CO₂, and one is our slope through two measured rates. No barrier of a metal precursor, or on a nitride, was checked. As a rough test of energies, one molecule's ligand exchanges in r²SCAN+rVV10 released this share of a whole cycle's measured heat, which includes the film's condensation: 72% for Al₂O₃. RPBE has no dispersion term, so can put a state that dispersion binds, as it does a large adsorbed molecule, far too high. The methods' agreement is therefore also counted without it."], "members": [{"member": "Cl", "note": "Its own record lists a doubt. It counts from the gas bound at another site. It lies at whichever site of one amorphous patch its own search chose, so a difference from another member can be that of their sites.", "r²SCAN+rVV10": 1.38, "HSE06-D3(BJ)": 1.31, "rev-vdW-DF2": 1.17, "RPBE": 0.89, "ωB97M-V": 1.33}, {"member": "Et", "note": "It lies at whichever site of one amorphous patch its own search chose, so a difference from another member can be that of their sites.", "r²SCAN+rVV10": 0.69, "HSE06-D3(BJ)": 0.83, "rev-vdW-DF2": 0.71, "RPBE": 0.85}, {"member": "Me", "note": "Its own record lists a doubt. It counts from the gas bound at another site. It lies at whichever site of one amorphous patch its own search chose, so a difference from another member can be that of their sites.", "r²SCAN+rVV10": 0.81, "HSE06-D3(BJ)": 0.91, "rev-vdW-DF2": 0.84, "RPBE": 1.12, "ωB97M-V": 0.97}], "agreement": {"margin": 0.03, "all methods but RPBE": {"on_each_member's_sign": {"agree": 3, "disagree": 0}, "on_each_pair's_order": {"agree": 3, "disagree": 0}}, "all methods": {"on_each_member's_sign": {"agree": 3, "disagree": 0}, "on_each_pair's_order": {"agree": 2, "disagree": 1}}, "HSE06-D3(BJ) against r²SCAN+rVV10": {"on_each_member's_sign": {"agree": 3, "disagree": 0}, "on_each_pair's_order": {"agree": 3, "disagree": 0}, "mean_difference": 0.0567, "mean_absolute_difference_as_percent_of_the_mean_size": 10.8, "mean_absolute_difference_in_changes_between_members_as_percent_of_their_mean_size": 30.4}, "rev-vdW-DF2 against r²SCAN+rVV10": {"on_each_member's_sign": {"agree": 3, "disagree": 0}, "on_each_pair's_order": {"agree": 3, "disagree": 0}, "mean_difference": -0.0533, "mean_absolute_difference_as_percent_of_the_mean_size": 9.0, "mean_absolute_difference_in_changes_between_members_as_percent_of_their_mean_size": 34.8}, "ωB97M-V against r²SCAN+rVV10": {"on_each_member's_sign": {"agree": 2, "disagree": 0}, "on_each_pair's_order": {"agree": 1, "disagree": 0}, "mean_difference": 0.055, "mean_absolute_difference_as_percent_of_the_mean_size": 9.6, "mean_absolute_difference_in_changes_between_members_as_percent_of_their_mean_size": 36.8}, "RPBE against r²SCAN+rVV10": {"on_each_member's_sign": {"agree": 3, "disagree": 0}, "on_each_pair's_order": {"agree": 2, "disagree": 1}, "mean_difference": -0.00667, "mean_absolute_difference_as_percent_of_the_mean_size": 33.3, "mean_absolute_difference_in_changes_between_members_as_percent_of_their_mean_size": 115.9}}}, {"quantity": "the saddle's energy from the gas, in eV", "methods_and_checks": ["Plane-wave PAW DFT on slabs in the DFT code, with no zero-point terms. A learned potential proposed the structures, r²SCAN+rVV10 converged them, and any other method is a single point on those. This sort of step missed our check against measurements. Against 4 measured apparent activation energies, of silanes with silica's OH and of water with Al–CH₃, with zero-point terms added, r²SCAN+rVV10 was off by 0.27 eV on average (31% of their mean size), and too low in 2. On the same structures the error was 0.26 eV (30%) in HSE06-D3(BJ), 0.28 eV (33%) in rev-vdW-DF2, 0.48 eV (56%) in RPBE. Of 5 differences over 0.3 eV between those cases, r²SCAN+rVV10 had the right sign in 3, and was off by 0.45 eV (55%) on average. One reference was measured in supercritical CO₂, and one is our slope through two measured rates. No barrier of a metal precursor, or on a nitride, was checked. As a rough test of energies, one molecule's ligand exchanges in r²SCAN+rVV10 released this share of a whole cycle's measured heat, which includes the film's condensation: 72% for Al₂O₃. RPBE has no dispersion term, so can put a state that dispersion binds, as it does a large adsorbed molecule, far too high. The methods' agreement is therefore also counted without it."], "members": [{"member": "Cl", "note": "Its own record lists a doubt. It lies at whichever site of one amorphous patch its own search chose, so a difference from another member can be that of their sites.", "r²SCAN+rVV10": -0.09, "HSE06-D3(BJ)": 0.06, "rev-vdW-DF2": 0.03, "RPBE": 0.58, "ωB97M-V": 0.02}, {"member": "Et", "note": "It lies at whichever site of one amorphous patch its own search chose, so a difference from another member can be that of their sites.", "r²SCAN+rVV10": -0.13, "HSE06-D3(BJ)": 0.13, "rev-vdW-DF2": 0.02, "RPBE": 0.7}, {"member": "Me", "note": "Its own record lists a doubt. It lies at whichever site of one amorphous patch its own search chose, so a difference from another member can be that of their sites.", "r²SCAN+rVV10": -0.12, "HSE06-D3(BJ)": 0.14, "rev-vdW-DF2": 0.06, "RPBE": 0.85, "ωB97M-V": 0.17}], "agreement": {"margin": 0.03, "all methods but RPBE": {"on_each_member's_sign": {"agree": 0, "disagree": 3}, "on_each_pair's_order": {"agree": 0, "disagree": 1, "too_close_to_tell": 2}}, "all methods": {"on_each_member's_sign": {"agree": 0, "disagree": 3}, "on_each_pair's_order": {"agree": 0, "disagree": 1, "too_close_to_tell": 2}}, "HSE06-D3(BJ) against r²SCAN+rVV10": {"on_each_member's_sign": {"agree": 0, "disagree": 3}, "on_each_pair's_order": {"agree": 0, "disagree": 1, "too_close_to_tell": 2}, "mean_difference": 0.223, "mean_absolute_difference_as_percent_of_the_mean_size": 197.1, "mean_absolute_difference_in_changes_between_members_as_percent_of_their_mean_size": null}, "rev-vdW-DF2 against r²SCAN+rVV10": {"on_each_member's_sign": {"agree": 0, "disagree": 1, "too_close_to_tell": 2}, "on_each_pair's_order": {"agree": 0, "disagree": 0, "too_close_to_tell": 3}, "mean_difference": 0.15, "mean_absolute_difference_as_percent_of_the_mean_size": 132.4, "mean_absolute_difference_in_changes_between_members_as_percent_of_their_mean_size": null}, "ωB97M-V against r²SCAN+rVV10": {"on_each_member's_sign": {"agree": 0, "disagree": 1, "too_close_to_tell": 1}, "on_each_pair's_order": {"agree": 0, "disagree": 0, "too_close_to_tell": 1}, "mean_difference": 0.2, "mean_absolute_difference_as_percent_of_the_mean_size": 190.5, "mean_absolute_difference_in_changes_between_members_as_percent_of_their_mean_size": null}, "RPBE against r²SCAN+rVV10": {"on_each_member's_sign": {"agree": 0, "disagree": 3}, "on_each_pair's_order": {"agree": 0, "disagree": 1, "too_close_to_tell": 2}, "mean_difference": 0.823, "mean_absolute_difference_as_percent_of_the_mean_size": 726.5, "mean_absolute_difference_in_changes_between_members_as_percent_of_their_mean_size": null}}}, {"quantity": "the adsorption energy, in eV", "methods_and_checks": ["Plane-wave PAW DFT on slabs in the DFT code, with no zero-point terms. A learned potential proposed the structures, r²SCAN+rVV10 converged them, and any other method is a single point on those. This sort of step missed our check against measurements. Against 4 measured apparent activation energies, of silanes with silica's OH and of water with Al–CH₃, with zero-point terms added, r²SCAN+rVV10 was off by 0.27 eV on average (31% of their mean size), and too low in 2. On the same structures the error was 0.26 eV (30%) in HSE06-D3(BJ), 0.28 eV (33%) in rev-vdW-DF2, 0.48 eV (56%) in RPBE. Of 5 differences over 0.3 eV between those cases, r²SCAN+rVV10 had the right sign in 3, and was off by 0.45 eV (55%) on average. One reference was measured in supercritical CO₂, and one is our slope through two measured rates. No barrier of a metal precursor, or on a nitride, was checked. As a rough test of energies, one molecule's ligand exchanges in r²SCAN+rVV10 released this share of a whole cycle's measured heat, which includes the film's condensation: 72% for Al₂O₃. RPBE has no dispersion term, so can put a state that dispersion binds, as it does a large adsorbed molecule, far too high. The methods' agreement is therefore also counted without it."], "members": [{"member": "Cl", "note": "Its own record lists a doubt. It lies at whichever site of one amorphous patch its own search chose, so a difference from another member can be that of their sites.", "r²SCAN+rVV10": -0.98, "HSE06-D3(BJ)": -0.84, "rev-vdW-DF2": -0.81, "RPBE": -0.3, "ωB97M-V": -0.94}, {"member": "Et", "note": "It lies at whichever site of one amorphous patch its own search chose, so a difference from another member can be that of their sites.", "r²SCAN+rVV10": -0.82, "HSE06-D3(BJ)": -0.7, "rev-vdW-DF2": -0.68, "RPBE": -0.15}, {"member": "Me", "note": "Its own record lists a doubt. It lies at whichever site of one amorphous patch its own search chose, so a difference from another member can be that of their sites.", "r²SCAN+rVV10": -0.93, "HSE06-D3(BJ)": -0.77, "rev-vdW-DF2": -0.77, "RPBE": -0.27, "ωB97M-V": -0.8}], "agreement": {"margin": 0.03, "all methods but RPBE": {"on_each_member's_sign": {"agree": 3, "disagree": 0}, "on_each_pair's_order": {"agree": 3, "disagree": 0}}, "all methods": {"on_each_member's_sign": {"agree": 3, "disagree": 0}, "on_each_pair's_order": {"agree": 2, "disagree": 0, "too_close_to_tell": 1}}, "HSE06-D3(BJ) against r²SCAN+rVV10": {"on_each_member's_sign": {"agree": 3, "disagree": 0}, "on_each_pair's_order": {"agree": 3, "disagree": 0}, "mean_difference": 0.14, "mean_absolute_difference_as_percent_of_the_mean_size": 15.4, "mean_absolute_difference_in_changes_between_members_as_percent_of_their_mean_size": 25.0}, "rev-vdW-DF2 against r²SCAN+rVV10": {"on_each_member's_sign": {"agree": 3, "disagree": 0}, "on_each_pair's_order": {"agree": 3, "disagree": 0}, "mean_difference": 0.157, "mean_absolute_difference_as_percent_of_the_mean_size": 17.2, "mean_absolute_difference_in_changes_between_members_as_percent_of_their_mean_size": 18.8}, "ωB97M-V against r²SCAN+rVV10": {"on_each_member's_sign": {"agree": 2, "disagree": 0}, "on_each_pair's_order": {"agree": 1, "disagree": 0}, "mean_difference": 0.085, "mean_absolute_difference_as_percent_of_the_mean_size": 8.9, "mean_absolute_difference_in_changes_between_members_as_percent_of_their_mean_size": 180.0}, "RPBE against r²SCAN+rVV10": {"on_each_member's_sign": {"agree": 3, "disagree": 0}, "on_each_pair's_order": {"agree": 2, "disagree": 0, "too_close_to_tell": 1}, "mean_difference": 0.67, "mean_absolute_difference_as_percent_of_the_mean_size": 73.6, "mean_absolute_difference_in_changes_between_members_as_percent_of_their_mean_size": 12.5}}}, {"quantity": "the reaction energy, in eV", "methods_and_checks": ["Plane-wave PAW DFT on slabs in the DFT code, with no zero-point terms. A learned potential proposed the structures, r²SCAN+rVV10 converged them, and any other method is a single point on those. This sort of step missed our check against measurements. Against 4 measured apparent activation energies, of silanes with silica's OH and of water with Al–CH₃, with zero-point terms added, r²SCAN+rVV10 was off by 0.27 eV on average (31% of their mean size), and too low in 2. On the same structures the error was 0.26 eV (30%) in HSE06-D3(BJ), 0.28 eV (33%) in rev-vdW-DF2, 0.48 eV (56%) in RPBE. Of 5 differences over 0.3 eV between those cases, r²SCAN+rVV10 had the right sign in 3, and was off by 0.45 eV (55%) on average. One reference was measured in supercritical CO₂, and one is our slope through two measured rates. No barrier of a metal precursor, or on a nitride, was checked. As a rough test of energies, one molecule's ligand exchanges in r²SCAN+rVV10 released this share of a whole cycle's measured heat, which includes the film's condensation: 72% for Al₂O₃. RPBE has no dispersion term, so can put a state that dispersion binds, as it does a large adsorbed molecule, far too high. The methods' agreement is therefore also counted without it."], "members": [{"member": "Cl", "note": "Its own record lists a doubt. It lies at whichever site of one amorphous patch its own search chose, so a difference from another member can be that of their sites.", "r²SCAN+rVV10": 0.24, "HSE06-D3(BJ)": 0.35, "rev-vdW-DF2": 0.25, "RPBE": 0.3, "ωB97M-V": 0.25}, {"member": "Et", "note": "It lies at whichever site of one amorphous patch its own search chose, so a difference from another member can be that of their sites.", "r²SCAN+rVV10": -1.84, "HSE06-D3(BJ)": -1.7, "rev-vdW-DF2": -1.79, "RPBE": -1.95}, {"member": "Me", "note": "Its own record lists a doubt. It lies at whichever site of one amorphous patch its own search chose, so a difference from another member can be that of their sites.", "r²SCAN+rVV10": -1.79, "HSE06-D3(BJ)": -1.64, "rev-vdW-DF2": -1.72, "RPBE": -1.62, "ωB97M-V": -1.69}], "agreement": {"margin": 0.03, "all methods but RPBE": {"on_each_member's_sign": {"agree": 3, "disagree": 0}, "on_each_pair's_order": {"agree": 3, "disagree": 0}}, "all methods": {"on_each_member's_sign": {"agree": 3, "disagree": 0}, "on_each_pair's_order": {"agree": 3, "disagree": 0}}, "HSE06-D3(BJ) against r²SCAN+rVV10": {"on_each_member's_sign": {"agree": 3, "disagree": 0}, "on_each_pair's_order": {"agree": 3, "disagree": 0}, "mean_difference": 0.133, "mean_absolute_difference_as_percent_of_the_mean_size": 10.3, "mean_absolute_difference_in_changes_between_members_as_percent_of_their_mean_size": 1.9}, "rev-vdW-DF2 against r²SCAN+rVV10": {"on_each_member's_sign": {"agree": 3, "disagree": 0}, "on_each_pair's_order": {"agree": 3, "disagree": 0}, "mean_difference": 0.0433, "mean_absolute_difference_as_percent_of_the_mean_size": 3.4, "mean_absolute_difference_in_changes_between_members_as_percent_of_their_mean_size": 2.9}, "ωB97M-V against r²SCAN+rVV10": {"on_each_member's_sign": {"agree": 2, "disagree": 0}, "on_each_pair's_order": {"agree": 1, "disagree": 0}, "mean_difference": 0.055, "mean_absolute_difference_as_percent_of_the_mean_size": 5.4, "mean_absolute_difference_in_changes_between_members_as_percent_of_their_mean_size": 4.4}, "RPBE against r²SCAN+rVV10": {"on_each_member's_sign": {"agree": 3, "disagree": 0}, "on_each_pair's_order": {"agree": 3, "disagree": 0}, "mean_difference": 0.04, "mean_absolute_difference_as_percent_of_the_mean_size": 8.8, "mean_absolute_difference_in_changes_between_members_as_percent_of_their_mean_size": 13.5}}}]}